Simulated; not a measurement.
{"formula": "Ga0.969B0.031P", "space_group": "F-43m", "property": "random alloy", "of": {"alloy": "Ga1-xBxP", "x": 0.031}, "method": {"name": "r²SCAN on a special quasirandom cell of 130 atoms, at 0 K and without the entropy of mixing; the gap is HSE06's without spin–orbit coupling, self-consistent on one k-point, plus what a dense mesh adds in the end members, and with degenerate band edges averaged", "program": "The DFT code, and icet 4.0 for the arrangement", "known_error": "In our tests on 14 alloys of tetrahedral semiconductors, the gap (with spin–orbit coupling, where that was calculated) was on average 0.2 eV narrower than the measured one (mostly at low temperature)."}, "notes": ["The gap with spin–orbit coupling is HSE06's, less the 0.03 eV that the coupling takes from the end members' gaps in r²SCAN, in proportion.", "In our tests two codes' mixing energies differed by up to 1.3 meV per atom, which here would be 0.09 eV in the interaction parameter.", "The cell holds only 2 B atoms, so it is a rough stand-in for a random alloy, above all for the bowing.", "The distances are means over each shared site's 4 nearest atoms.", "Coordinates of k are in the reciprocal axes of the conventional cell."], "values": {"band_gap_eV": 2.22, "band_gap_with_spin_orbit_eV": 2.19, "gap_type": "indirect", "valence_top_at": "Γ", "conduction_bottom_at": "near k = (0.85, 0, 0)", "least_direct_gap_at_the_points_calculated_eV": 2.84, "gaps_to_the_conduction_edge_at_other_points_eV": {"L": 2.52}, "bowing_at_this_x_eV": 0.98, "end_members_gaps_in_this_structure_eV": {"GaP": 2.26, "BP": 1.96}, "mixing_energy_meV_per_atom": 17.2, "interaction_parameter_eV_per_shared_site": 1.154, "formation_energy_eV_per_atom": -0.507, "density_g_per_cm3": 4.12, "volume_Å3_per_atom": 19.93, "volume_above_vegards_law_percent": -0.1, "mean_nearest_neighbour_distances_Å": {"Ga–P": 2.36, "B–P": 2.06}}, "structure": {"cell": {"a": 5.423}, "sites": [[{"Ga": 0.969, "B": 0.031}, "4a", 0, 0, 0], ["P", "4c", 0.25, 0.25, 0.25]], "relaxed_in": "r²SCAN", "starting_structure": "one between the relaxed GaP and BP, both begun in the structure of GaP, which is a measured one from the Crystallography Open Database"}, "ground_state": {"method": "r²SCAN", "program": "dft", "energy_above_hull_meV_per_atom": 17}, "notes_on_the_results": {"notes": ["The structure is the supercell's average, in GaP's symmetry, and the atoms lie up to 0.30 Å from its sites. A learned potential took the relaxation's first steps, and DFT finished it.", "The formation energy is relative to α-Ga, α-rhombohedral B and black P (measured enthalpies usually start from red P or else from white P, which lies higher)."]}, "run_times": {"this_property": ["r²SCAN single point, 3 runs (2 atoms): from 5 s (1,024 k-points) to 10 s (520 k-points) on 4 vCPUs, summing to 21 s.", "r²SCAN relaxation (2 atoms, 6×6×6 k-mesh, 4 steps): 5 s on 4 vCPUs (Intel Xeon).", "r²SCAN single point with band energies, 4 runs (2 atoms): from 4 s (6×6×6 k-mesh, bands at 69 k-points) to 6 s (65 k-points, bands at 4 k-points) on 4 vCPUs, summing to 19 s.", "The learned potential PET-MAD, first guess at the structure, which DFT may not use (2 atoms): 16 s on 4 vCPUs (AMD EPYC).", "r²SCAN single point, 3 runs (2 atoms): from 5 s (7×7×7 k-mesh, spin-polarised) to 9 s (520 k-points) on 4 vCPUs (Intel Xeon), summing to 19 s.", "r²SCAN relaxation (2 atoms, 7×7×7 k-mesh, 4 steps): 4 s on 4 vCPUs (Intel Xeon).", "r²SCAN relaxation (130 atoms, 2×2×2 k-mesh, 4 steps): 3.0 min on 16 vCPUs (Intel Xeon).", "r²SCAN single point with band energies, 3 runs (2 atoms): from 4 s (7×7×7 k-mesh, bands at 13 k-points) to 7 s (7×7×7 k-mesh, bands at 97 k-points) on 4 vCPUs (Intel Xeon), summing to 16 s.", "r²SCAN single point with band energies (130 atoms, 1 k-point, bands at 8 k-points): 46 s on 16 vCPUs (AMD EPYC).", "The learned potential PET-MAD, relaxations of the shaken end members, with the choice of their supercell (130 atoms): 53 s on 4 vCPUs (Intel Xeon).", "HSE06 single point with band energies, 2 runs (2 atoms, bands at 4 k-points): 5 s (6×6×6 k-mesh) and 8 s (65 k-points) on 16 vCPUs (AMD EPYC).", "HSE06 single point with band energies, 2 runs (2 atoms, bands at 4 k-points): 4 s (9×9×9 k-mesh) and 5 s (65 k-points) on 16 vCPUs.", "icet and the learned potential PET-MAD, search for a special quasirandom structure, and its relaxation to start DFT from (130 atoms): 39 s on 4 vCPUs (Intel Xeon).", "r²SCAN+SOC single point with band energies (2 atoms, 65 k-points, bands at 4 k-points): 10 s on 4 vCPUs (AMD EPYC).", "r²SCAN+SOC single point with band energies (2 atoms, 65 k-points, bands at 4 k-points): 6 s on 4 vCPUs (Intel Xeon).", "HSE06 single point with unfolded bands (130 atoms, 1 k-point, bands at 3 k-points): 44 min on 32 vCPUs (Intel Xeon).", "Together these used 25 vCPU-hours.", "Its runs, timed or not, include those on its pure end members."]}}